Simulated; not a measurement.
{"material": "amorphous SiO₂/largely crystalline HfO₂ with an oxide layer of 75% Ba and 25% Tb", "family": "dipole layers between amorphous silica and largely crystalline hafnia", "design": {"dopant": "Tb", "codopant": "Ba", "share": 75}, "added_cations_1e14_per_cm2": {"Ba": 5.44, "Tb": 1.81}, "method": "Learned potentials made this structure. NEP89 quenched the two films, and PET-MAD relaxed them, and then, with every mass set to 25 u, melted the middle of the stack at 5000 K, held it at 3200 K for 4.5 ps, cooled it to 1400 K in 9 ps and then to 100 K, and relaxed it. r²SCAN in our DFT code at 500 eV (PAW, Γ point, dipole correction) then relaxed it for up to 12 steps, towards 0.12 eV/Å. Atoms tagged 0 stayed where the potentials put them, and those tagged 2 moved as one body. The undoped stacks' and crystalline oxides' values were calculated beforehand in our DFT code, with the same PAW files. A threshold shift is the vacuum step of a blank, which is the same stack with a layer of HfO₂, less this stack's. The learned potential is poor for open 4f shells, so it melted Y in place of Tb, and only the DFT relaxation tells the two apart. There Tb is trivalent, with its 4f electrons held in the core, so their levels are left out of the gap.", "check_against_measurements": "This method missed its check: for six elements, differences between mean shifts were 0.32 V off, where 0.25 was allowed and predicting no change gives 0.44. That supports a large change's direction, and not its size. The other quantities are unchecked. No measured shift was compared for Ba. No measured shift was compared for Tb.", "limits": "There is no silicon channel, gate metal or fixed charge, and the layer was put at the interface by hand. The potentials have no explicit long-range electrostatics. PET-MAD's energies favour large dipoles more than r²SCAN's do, so it probably exaggerates differences between layers. The slab's free faces can set its gap. The melt's height is fixed by an assumed volume for each oxide, which the added thickness mostly repeats.", "note": "This is one small glass. Its step scatters from glass to glass by 0.6 to 1.2 V, depending on the layer, so only the mean of many is a prediction. A state's shares are as our DFT code divides it among the atoms, and another division would give other shares.", "caution": "Some of these results are doubtful; see the notes after them.", "zero_of_the_shifts": "The blank only adds HfO₂ to HfO₂, which should shift nothing, yet its vacuum step lies 0.26 ± 0.05 V from that of the stack with no layer, for an unknown cause. So the zero of these shifts is unsure by about that much, and those from the blank were mostly more negative than the measured ones.", "threshold_shift_of_all_cells_V": {"mean": -1.059, "standard_error": 0.084, "cells": 127, "mean_from_the_stack_with_no_layer": -0.798}, "r2SCAN": {"vacuum_step_hafnia_less_silica_eV": -0.849, "slab_gap_eV": 4.154, "highest_filled_state_shares": {"O": 0.94, "Si": 0.0, "Hf": 0.02, "Tb": 0.03, "Ba": 0.01}, "lowest_empty_state_shares": {"O": 0.4, "Si": 0.0, "Hf": 0.59, "Tb": 0.0, "Ba": 0.0}, "threshold_shift_V": -0.67, "largest_force_left_eV_per_angstrom": 0.118, "dopants": {"Ba": {"effective_coordination_number": 5.56, "oxygen_bond_angstrom": 2.72, "share_of_its_oxygens_on_Si": 0.74, "share_of_its_oxygens_on_Hf": 0.48}, "Tb": {"effective_coordination_number": 4.68, "oxygen_bond_angstrom": 2.255, "share_of_its_oxygens_on_Si": 0.33, "share_of_its_oxygens_on_Hf": 0.89}}, "Si_O_Si_bridges": 39, "oxygens_on_one_Si": 18, "O_O_bonds": 0}, "structure_from_the_learned_potentials": {"cell_angstrom": [10.5, 10.5, 30.0], "elements": "O Si O Si O O O Si O O Si Si O O Si Si O Si O Si O O O O O O Si O O Si Si O Si O O O O O O O O O Si O Si Si Si Si O O O O O O O O Si Si O O O O Si Si O O Si O O O O Si O O Hf O Hf O O O O O O O Hf Hf O Hf O O O O O O O O O O O Hf O Hf O O O Hf Hf O Hf O Hf O O O O Hf O O O O O Hf Hf Hf O Hf O Hf O O O O O Hf Hf O Hf Hf Hf O Hf O Hf O O Tb Ba Ba O O O Ba O O O Ba Ba Tb O Ba O", "tags": "10011010111001110001011000111001110010000001100101111000100010110011111012112111111111122212211122222221211122212221212122211111222121122221112211111111111111111", "positions_angstrom": [[8.499, 7.237, 10.637], [8.084, 5.656, 6.718], [2.458, 1.23, 7.914], [1.553, 9.625, 15.939], [5.884, 7.65, 10.261], [4.621, 7.228, 5.623], [2.278, 2.951, 10.036], [8.967, 0.831, 7.302], [9.561, 6.573, 15.133], [8.793, 8.508, 12.96], [1.494, 2.067, 11.216], [7.81, 8.662, 6.92], [7.625, 8.585, 8.553], [9.331, 4.812, 10.61], [5.479, 6.212, 10.857], [6.488, 9.018, 9.624], [8.011, 5.58, 8.346], [2.859, 3.557, 5.885], [8.404, 7.239, 6.391], [9.222, 3.62, 11.701], [5.014, 1.647, 7.361], [6.378, 4.881, 10.643], [4.228, 8.75, 13.265], [6.356, 9.006, 6.288], [0.539, 3.223, 8.083], [4.599, 8.04, 8.086], [6.368, 3.229, 10.998], [9.148, 4.027, 13.228], [5.094, 6.311, 12.43], [5.016, 5.669, 6.037], [3.93, 6.607, 8.513], [7.263, 9.585, 10.944], [1.249, 7.367, 9.382], [4.093, 5.987, 10.017], [9.648, 1.973, 6.354], [4.716, 5.544, 7.615], [0.046, 2.715, 11.426], [10.43, 6.488, 9.07], [6.643, 5.344, 5.953], [5.637, 10.237, 8.876], [2.336, 6.854, 8.27], [2.965, 3.714, 7.496], [6.07, 1.26, 8.508], [7.91, 2.772, 11.221], [0.646, 6.911, 14.896], [10.417, 3.417, 6.564], [4.815, 8.59, 6.557], [6.736, 7.309, 17.823], [9.85, 0.458, 8.597], [1.287, 0.6, 10.536], [4.062, 6.487, 14.765], [2.101, 0.313, 15.036], [1.765, 7.161, 10.862], [3.967, 4.629, 5.29], [7.546, 1.38, 7.86], [0.984, 8.976, 9.162], [8.566, 8.679, 11.4], [3.644, 0.997, 6.772], [3.87, 9.921, 6.342], [9.304, 4.615, 6.333], [5.527, 3.051, 12.342], [1.226, 3.705, 5.581], [8.994, 6.029, 9.634], [4.932, 7.399, 13.733], [8.76, 9.914, 6.514], [3.258, 1.998, 5.525], [0.183, 10.214, 9.728], [9.813, 9.616, 10.947], [5.864, 2.297, 9.743], [6.893, 1.063, 18.314], [8.42, 2.855, 15.919], [2.073, 2.758, 8.449], [5.186, 5.408, 20.361], [3.182, 9.054, 22.888], [4.319, 3.916, 19.105], [0.043, 9.348, 20.019], [1.43, 7.939, 23.174], [1.45, 2.049, 21.007], [8.158, 10.095, 15.53], [2.732, 10.048, 19.6], [6.468, 7.557, 14.279], [8.288, 7.886, 21.077], [7.359, 6.035, 18.655], [2.633, 4.727, 19.997], [3.315, 1.166, 20.563], [3.423, 6.547, 20.555], [2.705, 8.684, 16.663], [10.18, 0.026, 24.276], [8.429, 4.124, 24.702], [4.928, 4.123, 24.71], [0.104, 7.238, 18.588], [8.432, 1.318, 24.651], [1.432, 9.378, 24.7], [4.942, 7.96, 21.088], [5.304, 0.148, 20.382], [1.541, 7.48, 21.031], [10.179, 9.054, 22.887], [8.428, 9.376, 24.702], [4.929, 6.567, 24.653], [3.181, 5.274, 24.278], [10.177, 1.277, 22.692], [3.182, 0.023, 24.279], [1.427, 6.568, 24.645], [8.044, 0.161, 20.704], [1.426, 1.319, 24.649], [6.589, 9.104, 20.629], [10.084, 7.19, 20.524], [6.429, 3.538, 19.138], [6.68, 0.024, 24.279], [3.182, 3.804, 22.888], [8.428, 2.688, 23.176], [1.432, 6.254, 16.146], [6.676, 3.805, 22.889], [3.182, 1.277, 22.696], [4.93, 9.375, 24.706], [10.011, 0.634, 20.606], [6.674, 6.528, 22.697], [7.916, 7.458, 16.738], [6.677, 9.056, 22.886], [0.208, 4.123, 17.588], [10.179, 6.526, 22.692], [8.428, 7.939, 23.176], [6.678, 5.273, 24.28], [8.226, 8.256, 14.871], [6.668, 8.639, 18.744], [3.45, 6.559, 16.725], [4.886, 2.58, 21.034], [1.524, 8.789, 18.671], [1.432, 4.126, 24.702], [3.181, 6.527, 22.695], [4.933, 1.318, 24.655], [3.006, 7.274, 18.737], [8.431, 6.565, 24.646], [7.478, 1.252, 16.433], [7.214, 4.884, 20.346], [10.181, 3.802, 22.887], [4.93, 7.937, 23.178], [1.431, 2.688, 23.175], [10.181, 5.274, 24.276], [3.538, 2.098, 18.809], [6.711, 1.724, 20.21], [3.966, 4.77, 17.378], [4.929, 2.687, 23.179], [6.678, 1.279, 22.695], [5.31, 7.266, 17.115], [9.548, 5.861, 17.368], [2.518, 5.047, 12.118], [0.413, 2.62, 15.573], [1.23, 6.6, 13.472], [0.61, 8.596, 15.025], [8.129, 3.019, 21.04], [6.914, 4.264, 14.349], [9.998, 1.809, 19.148], [2.349, 2.096, 12.536], [0.73, 10.046, 17.267], [4.473, 0.886, 13.509], [1.669, 9.018, 12.559], [0.5, 3.677, 19.614], [5.762, 1.463, 15.604], [4.642, 10.306, 17.612], [9.39, 5.312, 20.113]]}, "structure_after_r2SCAN": {"cell_angstrom": [10.5, 10.5, 30.0], "elements": "O Si O Si O O O Si O O Si Si O O Si Si O Si O Si O O O O O O Si O O Si Si O Si O O O O O O O O O Si O Si Si Si Si O O O O O O O O Si Si O O O O Si Si O O Si O O O O Si O O Hf O Hf O O O O O O O Hf Hf O Hf O O O O O O O O O O O Hf O Hf O O O Hf Hf O Hf O Hf O O O O Hf O O O O O Hf Hf Hf O Hf O Hf O O O O O Hf Hf O Hf Hf Hf O Hf O Hf O O Tb Ba Ba O O O Ba O O O Ba Ba Tb O Ba O", "tags": "10011010111001110001011000111001110010000001100101111000100010110011111012112111111111122212211122222221211122212221212122211111222121122221112211111111111111111", "positions_angstrom": [[8.478, 7.224, 10.643], [8.084, 5.656, 6.718], [2.458, 1.23, 7.914], [0.894, 9.489, 15.929], [5.843, 7.672, 10.265], [4.621, 7.228, 5.623], [2.216, 2.928, 10.047], [8.967, 0.831, 7.302], [9.046, 6.276, 15.086], [8.61, 8.494, 12.98], [1.324, 2.07, 11.171], [7.81, 8.662, 6.92], [7.625, 8.585, 8.553], [9.234, 4.774, 10.603], [5.391, 6.258, 10.883], [6.475, 9.016, 9.614], [8.011, 5.58, 8.346], [2.859, 3.557, 5.885], [8.404, 7.239, 6.391], [9.195, 3.544, 11.654], [5.014, 1.647, 7.361], [6.315, 4.936, 10.696], [3.999, 8.822, 13.256], [6.356, 9.006, 6.288], [0.539, 3.223, 8.083], [4.599, 8.04, 8.086], [6.2, 3.29, 11.016], [9.447, 3.881, 13.187], [4.983, 6.392, 12.441], [5.016, 5.669, 6.037], [3.93, 6.607, 8.513], [7.24, 9.598, 10.922], [1.257, 7.367, 9.397], [4.048, 5.991, 10.013], [9.648, 1.973, 6.354], [4.716, 5.544, 7.615], [-0.226, 2.486, 11.076], [10.43, 6.488, 9.07], [6.643, 5.344, 5.953], [5.637, 10.237, 8.876], [2.336, 6.854, 8.27], [2.965, 3.714, 7.496], [6.07, 1.26, 8.508], [7.698, 2.896, 11.53], [0.12, 6.694, 14.848], [10.417, 3.417, 6.564], [4.815, 8.59, 6.557], [6.255, 7.285, 17.724], [9.85, 0.458, 8.597], [1.302, 0.546, 10.578], [3.705, 6.538, 14.648], [1.352, 0.13, 14.924], [1.75, 7.156, 10.882], [3.967, 4.629, 5.29], [7.546, 1.38, 7.86], [0.984, 8.976, 9.162], [8.506, 8.669, 11.411], [3.644, 0.997, 6.772], [3.87, 9.921, 6.342], [9.304, 4.615, 6.333], [5.185, 3.121, 12.233], [1.226, 3.705, 5.581], [8.991, 6.027, 9.636], [4.7, 7.473, 13.739], [8.76, 9.914, 6.514], [3.258, 1.998, 5.525], [0.173, 10.2, 9.744], [9.776, 9.58, 10.948], [5.898, 2.327, 9.724], [6.38, 0.996, 18.226], [7.836, 2.936, 15.789], [2.073, 2.758, 8.449], [4.618, 5.299, 20.289], [2.585, 8.89, 22.83], [3.748, 3.805, 19.026], [-0.557, 9.177, 19.956], [0.832, 7.776, 23.115], [0.856, 1.877, 20.943], [7.877, 10.194, 15.478], [2.16, 9.916, 19.559], [6.214, 7.66, 14.314], [7.689, 7.727, 21.012], [6.77, 5.929, 18.496], [2.078, 4.606, 19.924], [2.748, 1.044, 20.486], [2.856, 6.422, 20.486], [2.108, 8.573, 16.578], [9.583, -0.137, 24.218], [7.832, 3.961, 24.644], [4.33, 3.96, 24.651], [-0.418, 7.066, 18.518], [7.834, 1.155, 24.593], [0.835, 9.215, 24.642], [4.354, 7.844, 21.033], [4.745, 0.044, 20.275], [0.967, 7.337, 20.949], [9.582, 8.89, 22.829], [7.831, 9.212, 24.644], [4.332, 6.403, 24.594], [2.584, 5.11, 24.22], [9.58, 1.113, 22.633], [2.585, -0.14, 24.221], [0.83, 6.404, 24.587], [7.474, 0.052, 20.664], [0.828, 1.156, 24.59], [6.008, 8.998, 20.604], [9.503, 7.074, 20.443], [5.851, 3.435, 19.05], [6.083, -0.139, 24.22], [2.585, 3.641, 22.829], [7.831, 2.525, 23.118], [1.041, 6.051, 16.001], [6.079, 3.642, 22.83], [2.584, 1.114, 22.638], [4.333, 9.211, 24.647], [9.452, 0.483, 20.544], [6.077, 6.364, 22.638], [7.517, 7.527, 16.739], [6.08, 8.892, 22.828], [-0.301, 3.961, 17.519], [9.582, 6.363, 22.634], [7.831, 7.776, 23.118], [6.081, 5.11, 24.222], [8.006, 8.331, 14.92], [6.133, 8.545, 18.726], [2.992, 6.496, 16.635], [4.307, 2.458, 20.962], [0.977, 8.64, 18.632], [0.835, 3.962, 24.644], [2.584, 6.364, 22.636], [4.336, 1.154, 24.596], [2.498, 7.155, 18.645], [7.834, 6.402, 24.588], [6.998, 1.268, 16.367], [6.63, 4.784, 20.238], [9.584, 3.639, 22.829], [4.332, 7.774, 23.119], [0.834, 2.525, 23.116], [9.584, 5.11, 24.217], [2.95, 1.99, 18.738], [6.156, 1.614, 20.124], [3.489, 4.715, 17.305], [4.332, 2.523, 23.121], [6.081, 1.116, 22.636], [4.839, 7.286, 16.984], [8.937, 5.653, 17.378], [2.428, 5.092, 12.287], [-0.058, 2.567, 15.37], [0.74, 6.562, 13.409], [-0.107, 8.377, 15.139], [7.526, 2.941, 20.977], [7.046, 4.54, 14.016], [9.372, 1.669, 19.106], [1.992, 2.279, 12.583], [0.151, 9.927, 17.288], [4.179, 0.965, 13.378], [1.385, 8.93, 12.686], [-0.071, 3.536, 19.556], [5.257, 1.17, 15.585], [4.147, 10.154, 17.53], [8.803, 5.189, 19.956]]}, "notes_on_the_results": {"known_limit": "Where our DFT code holds a lanthanide's 4f shell in the core, it uses pslibrary's PAW files with an added f projector. That projector was set by agreement with VASP, so a repeat in VASP isn't wholly independent. "}, "run_times": ["melt and quench of 2 cells with the learned potential PET-MAD, 64 runs (161 atoms): 2,252 to 5,806 s each on 4 vCPUs (AMD EPYC, Intel Xeon).", "r²SCAN relaxation in our DFT code, 127 runs (161 atoms): 147 to 1,047 s each on 16 vCPUs (AMD EPYC, Intel Xeon).", "HSE06 single point in our DFT code, 4 runs (161 atoms): 501 to 868 s each on 16 vCPUs (AMD EPYC, Intel Xeon)."]}